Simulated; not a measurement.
{"formula": "PtCu5Au2", "space_group": "I4/mmm", "property": "plasma frequency and Fermi velocity", "method": {"name": "r²SCAN", "program": "The DFT code and BoltzTraP2 26.3.1", "known_error": "In our tests on 28 metals, its plasma frequencies missed the measured ones by 13% in the median and were mostly too high, most of all in the magnets Fe and FeSn, at 1.7 and 2.6 times the measured."}, "notes": ["BoltzTraP2 interpolated the bands from 1183 irreducible k-points. The sums over the Fermi surface are at 300 K, without spin–orbit coupling. The plasma frequency is Drude's, unscreened. All electrons are taken to have one mean free path λ, which isn't calculated. Correlations that make electrons heavier are left out."], "values": {"plasma_frequency_eV": 6.76, "rms_fermi_velocity_1e5_m_per_s": 9.42, "resistivity_times_mean_free_path_1e-16_ohm_m2": 10.4, "lowest_plasma_frequency_eV": 6.53, "highest_plasma_frequency_eV": 7.2, "resistivity_times_mean_free_path_along_best_axis_1e-16_ohm_m2": 9.11, "resistivity_times_mean_free_path_along_worst_axis_1e-16_ohm_m2": 11.2}, "structure": {"cell": {"a": 3.873, "c": 14.458}, "sites": [["Pt", "2a", 0, 0, 0], ["Cu", "2b", 0, 0, 0.5], ["Cu", "8g", 0, 0.5, 0.1179], ["Au", "4e", 0, 0, 0.2493]], "relaxed_in": "r²SCAN", "starting_structure": "a calculated one from the Alexandria database"}, "ground_state": {"method": "r²SCAN", "program": "dft", "energy_above_hull_meV_per_atom": 18, "magnetic_order": "none"}, "notes_on_the_results": {"notes": ["The plasma frequency is 6.53 eV in the ab plane and 7.20 along c, with a root mean square of 6.76. On their own k-mesh, these sums have 0.27 states per eV and atom at the Fermi level.", "The resistivity times λ is 11.2 × 10⁻¹⁶ Ω m² in the ab plane and 9.11 along c, with a harmonic mean of 10.4."]}, "run_times": {"this_property": ["r²SCAN single point with band energies, 2 runs (8 atoms, 400 k-points): 21 s (bands at 87 k-points) and 24 s (bands at 180 k-points) on 4 vCPUs (AMD EPYC).", "r²SCAN single point with band energies, 6 runs (8 atoms, 400 k-points): from 12 s (bands at 320 k-points) to 17 s (bands at 525 k-points) on 16 vCPUs (AMD EPYC), summing to 82 s.", "BoltzTraP2, band interpolation and Boltzmann transport, 4 runs (8 atoms, 5 bands): from 21 s (87 irreducible k-points) to 33 s (1,183 irreducible k-points) on 4 vCPUs (Intel Xeon), summing to 1.7 min.", "Together these used 32 vCPU-minutes."]}}